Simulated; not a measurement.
{"formula": "Tl3SrZn2F9", "space_group": "P-3m1", "property": "refractive index and optical absorption", "method": {"name": "r²SCAN by independent particles, moved to HSE06's gap, without excitons, local fields, phonons or spin–orbit coupling", "program": "dft", "known_error": "In our tests on 54 crystals with direct gaps over 1.2 eV, it missed the refractive index measured below the gap by 3% on average, while Abbe numbers were about a quarter too high, and absorption near the edge was often only half the measured."}, "notes": ["The onsets share the error of HSE06's gap. In our tests on ten halides of Tl or Pb, HSE06 without spin–orbit coupling missed the measured gap by 0.3 eV on average, either way.", "In our tests on five halides of Tl or Pb, HSE06's gap with the coupling was 0.4 to 1.0 eV narrower than the measured one.", "The remaining notes are on the crystal's structure and ground state.", "Without spin–orbit coupling, the gap in r²SCAN of a halide of Tl or Pb is typically about 10% too narrow.", "With spin–orbit coupling a gap in r²SCAN is usually too narrow, so it needn't be nearer the real one than the gap without."], "caution": "Some of these results are doubtful; see the notes after them.", "values": {"refractive_index_at_long_wavelengths": 1.75, "electronic_permittivity": 3.07, "refractive_index_at_589_nm": 1.78, "birefringence_at_long_wavelengths": 0.001, "birefringence_at_589_nm": 0.001, "abbe_number": 35, "onset_of_direct_absorption_at_1_per_μm_eV": 5.26, "onset_above_band_gap_eV": 0.08, "onset_of_direct_absorption_at_10_per_μm_eV": 5.58, "direct_absorption_at_589_nm_per_μm": 0, "efficiency_of_an_ideal_solar_cell_0.5_μm_thick_by_direct_absorption_percent": 0.0}, "structure": {"cell": {"a": 5.996, "c": 7.734}, "sites": [["Tl", "1a", 0, 0, 0], ["Tl", "2d", "1/3", "2/3", 0.2876], ["Sr", "1b", 0, 0, 0.5], ["Zn", "2d", "1/3", "2/3", 0.8432], ["F", "3e", 0.5, 0, 0], ["F", "6i", 0.1746, 0.8254, 0.6996]], "relaxed_in": "r²SCAN", "starting_structure": "a calculated one from the Alexandria database"}, "ground_state": {"method": "r²SCAN", "program": "dft", "energy_above_hull_meV_per_atom": 32, "magnetic_order": "none"}, "notes_on_the_results": {"notes": ["Every transition is moved up by 0.75 eV, which makes the least direct gap 5.26 eV, as in HSE06. The band gap in HSE06 is 5.18 eV, and without phonons nothing is absorbed between the two.", "The transition across r²SCAN's least direct gap, at L, is allowed: its Kane energy 2|p|²/m is 1.72 eV, as a mean over polarisations (1.9 across c and 1.3 along c).", "The polarisations' onsets lie close together: their spread, from where one reaches 1 per μm to where all do, is 0.01 eV.", "Up to 12 eV, the mean ε₂, smoothed by 0.1 eV, has peaks of 4.2 at 8.4 eV and 2.0 at 10.6 eV.", "Spin–orbit coupling, which is left out, narrows the least direct gap by 0.19 eV, and may move the onsets by as much."]}, "run_times": {"this_property": ["HSE06 single point with band energies (15 atoms, 36 k-points, bands at 2 k-points): 28 s on 16 vCPUs (Intel Xeon).", "r²SCAN single point with independent-particle optics (15 atoms, 100 k-points, 123 bands, k·p interpolation between the k-points): 79 s on 4 vCPUs (Intel Xeon).", "r²SCAN single point with independent-particle optics (15 atoms, 100 k-points, 1 k-point for the optics, 36 empty bands): 23 s on 4 vCPUs (Intel Xeon).", "Together these used 14 vCPU-minutes."]}}